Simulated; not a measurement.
{"formula": "Rb2(C6HO4Cl2)2(C6H2O4Cl2)·6H2O", "space_group": "P-1", "property": "relaxed structure and formation energy", "method": {"name": "r²SCAN+rVV10", "program": "dft", "known_error": "On molecular and organic crystals with hydrogen in our tests, none with a Hubbard U, it put 14 formation energies 0.1 eV per atom below their measured enthalpies, and made volumes 5% too small, on average. Its competing phases and elements may have used any of our builds. Put on one zero, their energies agreed within 0.13 meV per atom in nine of ten, but about one magnetic run in fifty ended in another state."}, "notes": ["The hull is built from a list of measured and predicted phases of these elements, in the same method. Most of those were relaxed by a learned potential and then loosely by DFT, which in a few left the potential's cell as it was.", "The formation energy leaves out zero-point energy, which matters with so much hydrogen.", "A label such as H1 counts that element's sites, in the structure's order.", "The formation energy is relative to bcc Rb, H₂ molecules, graphite, O₂ molecules and Cl₂ molecules.", "Our list of phases has no other structure of this formula, so none was compared.", "The gap in r²SCAN+rVV10 is typically 20 to 30% too narrow, by our tests."], "caution": "Some of these results are doubtful; see the notes after them.", "structure": {"cell": {"a": 9.085, "b": 9.1, "c": 9.418, "alpha": 93.26, "beta": 97.67, "gamma": 117.9}, "sites": [["Rb", "2i", 0.1701, 0.2611, 0.0512], ["H", "2i", -0.0067, 0.3363, 0.5475], ["H", "2i", 0.0455, 0.9397, 0.7001], ["H", "2i", 0.0871, 0.2219, 0.4119], ["H", "2i", 0.162, 0.4857, 0.5195], ["H", "2i", 0.144, 0.0445, 0.3989], ["H", "2i", 0.2314, 0.4001, 0.7164], ["H", "2i", 0.3674, 0.5553, 0.8281], ["H", "2i", 0.433, 0.3697, 0.804], ["C", "2i", 0.3122, 0.7909, 0.1621], ["C", "2i", 0.312, 0.9444, 0.1365], ["C", "2i", 0.3334, 0.9862, 0.4679], ["C", "2i", 0.3564, 0.8362, 0.4933], ["C", "2i", 0.3688, 0.9141, 0.8174], ["C", "2i", 0.3713, 0.0689, 0.804], ["C", "2i", 0.4578, 0.7773, 0.1804], ["C", "2i", 0.4743, 0.1406, 0.4757], ["C", "2i", 0.4843, 0.1021, 0.1468], ["O", "2i", 0.0765, 0.1343, 0.3374], ["O", "2i", 0.1125, 0.3716, 0.5447], ["O", "2i", 0.1769, 0.952, 0.4414], ["O", "2i", 0.1826, 0.9565, 0.1061], ["O", "2i", 0.2282, 0.6986, 0.4847], ["O", "2i", 0.2446, 0.0901, 0.7807], ["O", "2i", 0.3087, 0.432, 0.8102], ["O", "2i", 0.4521, 0.6328, 0.1877], ["O", "2i", 0.4818, 0.2336, 0.1216], ["Cl", "2i", 0.1192, 0.6162, 0.1529], ["Cl", "2i", 0.1755, 0.7351, 0.7981], ["Cl", "2i", 0.4555, 0.3169, 0.4522]], "relaxed_in": "r²SCAN+rVV10", "before_relaxation": {"source": "a measured one from the Crystallography Open Database", "space_group": "P-1", "cell": {"a": 9.236, "b": 9.242, "c": 9.844, "alpha": 92.65, "beta": 98.03, "gamma": 118.38}, "sites": [["Rb", "2i", 0.1765, 0.2673, 0.0531], ["H", "2i", 0.003, 0.3251, 0.543], ["H", "2i", 0.0431, 0.9381, 0.6877], ["H", "2i", 0.0979, 0.2149, 0.4043], ["H", "2i", 0.162, 0.4741, 0.521], ["H", "2i", 0.1722, 0.0324, 0.4234], ["H", "2i", 0.2389, 0.3931, 0.726], ["H", "2i", 0.3829, 0.5411, 0.814], ["H", "2i", 0.4461, 0.3391, 0.8247], ["C", "2i", 0.3072, 0.7929, 0.1573], ["C", "2i", 0.3089, 0.9464, 0.1314], ["C", "2i", 0.3356, 0.9866, 0.4654], ["C", "2i", 0.3583, 0.8375, 0.491], ["C", "2i", 0.3755, 0.912, 0.8211], ["C", "2i", 0.38, 0.0652, 0.8076], ["C", "2i", 0.4507, 0.7821, 0.1766], ["C", "2i", 0.4725, 0.1382, 0.4764], ["C", "2i", 0.4807, 0.104, 0.1439], ["O", "2i", 0.0731, 0.1313, 0.3336], ["O", "2i", 0.1163, 0.3678, 0.5439], ["O", "2i", 0.1789, 0.9485, 0.4359], ["O", "2i", 0.1818, 0.9564, 0.0993], ["O", "2i", 0.2329, 0.7023, 0.4828], ["O", "2i", 0.2555, 0.0862, 0.7824], ["O", "2i", 0.3096, 0.4281, 0.8131], ["O", "2i", 0.4461, 0.6387, 0.1863], ["O", "2i", 0.4778, 0.2336, 0.1202], ["Cl", "2i", 0.1159, 0.6194, 0.1486], ["Cl", "2i", 0.1826, 0.7347, 0.8], ["Cl", "2i", 0.4557, 0.3126, 0.4524]]}}, "values": {"formation_energy_eV_per_atom": -0.783, "energy_above_hull_meV_per_atom": 216, "cohesive_energy_eV_per_atom": 4.73, "band_gap_eV": 1.41, "gap_is_direct": true, "least_direct_gap_eV": 1.41, "density_g_per_cm3": 2.22, "volume_Å3_per_atom": 11.26, "magnetic_order": "none", "dimensions_of_bonding": 3, "is_polar": false, "nearest_neighbours_Å": {"H–O": 0.98, "C–O": 1.23, "C–C": 1.37, "C–Cl": 1.71, "Rb–O": 2.9}, "neighbours": {"Rb": "7 O at 2.90 to 3.22 Å and 3 Cl (1 at 3.57, 1 at 3.63 and 1 at 3.67 Å) [1 more Cl at 4.15 Å]", "H1, H4 and H6": "1 O at 0.98 to 0.99 Å, facing 1 O at 1.75 to 1.86 Å (O–H···O 166 to 172°)", "H2, H3 and H7": "1 O at 0.98 to 0.99 Å, facing 1 O at 1.71 to 1.75 Å (O–H···O 164 to 177°)", "H5": "2 O at 1.10 and 1.34 Å (170° apart)", "H8": "1 O at 1.05 Å, facing 1 O at 1.49 Å (O–H···O 161°)", "C1, C5 and C8": "2 C at 1.37 to 1.44 Å (122 to 124° apart) and 1 Cl at 1.71 to 1.72 Å", "C2, C3, C4, C6, C7 and C9": "1 O at 1.23 to 1.30 Å and 2 C at 1.37 to 1.54 Å", "O1": "3 H (2 at 0.99 and 1 at 1.34 Å) and 1 Rb at 3.06 Å", "O2": "2 H at 0.98 Å (107° apart)", "O3": "1 H at 1.10 Å and 1 C at 1.29 Å", "O4": "1 C at 1.23 Å and 2 Rb at 2.90 and 2.97 Å", "O5": "1 C at 1.24 Å", "O6 and O9": "1 C at 1.24 to 1.25 Å and 1 Rb at 2.95 to 3.22 Å", "O7": "2 H at 0.98 and 0.99 Å (106° apart) and 1 Rb at 2.91 Å", "O8": "1 H at 1.05 Å, 1 C at 1.30 Å and 1 Rb at 3.19 Å", "Cl1": "1 C at 1.72 Å and 2 Rb at 3.57 and 3.67 Å", "Cl2": "1 C at 1.72 Å and 1 Rb at 3.63 Å", "Cl3": "1 C at 1.71 Å"}, "shortest_distances_of_other_pairs_Å": {"Rb–C": 3.75}, "lowest_mixture_of_other_formulas": [{"formula": "CO2", "space_group": "Pa-3", "share_of_atoms": 0.3, "formation_energy_eV_per_atom": -1.384, "structure_is_from": "the Materials Project"}, {"formula": "(H3O)Cl", "space_group": "R3m", "share_of_atoms": 0.25, "formation_energy_eV_per_atom": -0.969, "structure_is_from": "the Materials Project"}, {"formula": "C", "share_of_atoms": 0.2}, {"formula": "(H3O)Cl·2H2O", "space_group": "Cc", "share_of_atoms": 0.183, "formation_energy_eV_per_atom": -1.036, "structure_is_from": "the Materials Project"}, {"formula": "RbCl", "space_group": "Pm-3m", "share_of_atoms": 0.067, "formation_energy_eV_per_atom": -2.282, "structure_is_from": "the Materials Project"}], "energy_above_that_mixture_meV_per_atom": 216}, "measured": ["The calculation began from the structure of COD 7205998 (CrystEngComm, 2011, doi:10.1039/c1ce05161j)."], "notes_on_the_results": {"notes": ["DFT reaches this structure both by itself and after a learned potential has taken the relaxation's first steps. No distortion of lower symmetry was looked for, except any that an order of spins or orbitals brings, so the crystal may be unstable against one.", "Its volume ends 7% smaller than in the measured structure from which it began.", "The crystal's strongest bonds, judged by their lengths, formed layers before its relaxation, and now form a three-dimensional network. A bond that joins them, H–O, has shortened from 1.76 to 1.34 Å.", "The RbCl in the mixture lies 5 meV per atom below its usual form, which is in space group Fm-3m (COD 9009736).", "No moments survive from a start with parallel spins.", "The band gap is direct, at Γ."]}, "run_times": {"relaxation_and_ground_state": ["The learned potential PET-MAD, first guess at the structure, which DFT may not use (60 atoms): 32 s on 4 vCPUs (AMD EPYC).", "r²SCAN+rVV10 single point, 2 runs (60 atoms, 18 k-points, spin-polarised): 19 s each on 16 vCPUs (AMD EPYC).", "r²SCAN+rVV10 relaxation, 3 runs (60 atoms): from 29 s (60 k-points, 2 steps) to 49 s (18 k-points, 14 steps) on 16 vCPUs (AMD EPYC), summing to 1.8 min.", "r²SCAN+rVV10 single point with band energies, 2 runs (60 atoms, 18 k-points): 15 s (bands at 22 k-points) and 35 s (bands at 96 k-points) on 16 vCPUs (AMD EPYC).", "Together these used 54 vCPU-minutes."]}}